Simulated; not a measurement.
{"material": "Ni(111) on Nb₂O₅(100) (B-type pentoxide structure)", "family": "metal films on oxides and halides", "design": {"metal": "Ni(111)", "substrate": "Nb2O5(100)"}, "interface": "Ni(111) on Nb₂O₅(100) (B-type pentoxide structure)", "metal_structure": "fcc", "model": "A clean film on a clean face, at 0 K. It is strained to a common cell with at least six of its atoms to a layer, and never to a smaller one or a multiple of that, even where the two lattices match, so it usually meets the face at many different sites. The work of adhesion is the work to part them, or twice the metal's surface energy if that is less. The contact angle follows from it by the Young–Dupré equation.", "method": "r²SCAN+rVV10 with PAW at 450 eV, in the DFT code. The learned potential PET-MAD searched for the face's reconstruction and the film's placing, and DFT relaxed the lowest that it found, with the ceramic's lower half held and the film's outer layers rigid. There is no dipole correction. Each material's crystal and surface energy, and an insulator's band edges, were calculated once beforehand, and aren't among this design's timed runs.", "check_against_measurements": {"summary": "The work of adhesion was compared with published wetting, mostly read at second hand (Harding 1970, Ogino 1973, Li 1992, Gladkikh 2015, and others). Nearly all is of liquid drops, whose works were divided by 0.78, the median ratio of the liquids' measured tensions to the calculated surface energies. On 46 pairs, changes were 0.73 J/m² off, against 0.84 for predicting none, but changes of substrate alone were no better than predicting none, and Fe, Co and Ni on silica came out about 1 J/m² too low. So the least change is supported only for a change of metal. A single contact angle, fitted to all pairs, does better, at 0.60. Pairs that reacted in the laboratory were left out, though some are allowed here, such as Ti on MgO. The angle was not scored, and the height and the barrier are unchecked. Three pairs that were found later, on Y₂O₃ and BaTiO₃, were missed by 0.4 to 0.6 J/m², and leave those figures nearly as they are. Only 16 of the listed crystals were compared, so the rest are unchecked, as are films of Sb, Bi and compounds.", "properties": {"work of adhesion": {"bar": "missed, with an error in a change of 0.73 J/m² where at most 0.45 was allowed, and 73% of signs right where 80% were needed", "least_change_taken_as_resolved": "0.8 J/m²"}}, "failed": {"a work of adhesion's change between two substrates": "an error in a change of 0.68 J/m², against a bar of 0.45 and 0.60 for predicting no change"}}, "warnings": ["A barrier below about 1 eV may be no barrier at all, since r²SCAN's Fermi level stops near its own conduction edge, which lies up to 0.8 eV below HSE06's.", "The pair was screened for reactions by a potential with no spin, which can miss this metal's.", "There is no Hubbard U, and no spin unless the metal is a magnet, so electrons that pass to the oxide's cations are poorly described."], "work_of_adhesion_J_per_m2": 1.21, "work_to_part_J_per_m2": 1.21, "work_to_part_before_sides_relax_J_per_m2": 1.59, "work_to_part_by_PET_MAD_J_per_m2": 0.99, "given_back_as_sides_relax_J_per_m2": {"film": 0.08, "ceramic": 0.3}, "contact_angle_degrees": 121, "metal_surface_energy_J_per_m2": 2.47, "ceramic_surface_energy_mean_of_both_faces_J_per_m2": 1.17, "first_layer_above_highest_ceramic_atom_angstrom": 1.77, "first_layer_to_nearest_ceramic_atom": {"Ni–O": {"least_angstrom": 1.93, "mean_angstrom": 2.42, "film_atoms": 16, "film_atoms_near_the_least": 7, "near_means_within_angstrom": 0.35}, "Ni–Nb": {"least_angstrom": 2.74, "mean_angstrom": 3.06, "film_atoms": 16, "film_atoms_near_the_least": 11, "near_means_within_angstrom": 0.35}}, "in_the_top_angstrom_of_a_cell_of_the_bare_face": "4 O and 2 Nb", "area_angstrom2": 81.0, "film_principal_strains": [-0.007, -0.0198], "angle_as_laid_between_film_shortest_in_plane_bond_and_face_shortest_repeat_degrees": 0.0, "k_mesh": [5, 2, 1], "electron_barrier_with_HSE06_edges_eV": 0.48, "ceramic_HSE06_gap_on_its_mesh_eV": 4.18, "barrier_range_over_the_middle_atoms_eV": 0.2, "barrier_definition": "The bulk's HSE06 conduction edge, lined up on the electrostatic potential at the slab's middle atoms, less the slab's r²SCAN+rVV10 Fermi level. The range is the span of those atoms' line-ups. That span is between single sites of a thin, relaxed slab, and isn't the mean's error. In 173 test designs the innermost atoms alone moved the mean by at most about 0.25 eV.", "bulk_HSE06_and_r2SCAN_edges_seconds_on_16_CPUs": 34, "crystals": ["Nb₂O₅ is indexed in C2/c, with a = 12.775 Å, b = 4.868 Å, c = 5.549 Å, β = 105.1°, as DFT relaxed it. It started from the Crystallography Open Database's entry 1528678, which PET-MAD relaxed first."], "structure_relaxed_by_PET_MAD": {"cell_angstrom": [[4.868, 0.0, 0.0], [0.0, 16.646, 0.0], [0.0, 0.0, 30.226]], "elements": ["O", "O", "O", "O", "O", "O", "Nb", "Nb", "Nb", "Nb", "Nb", "Nb", "O", "O", "O", "O", "O", "O", "O", "O", "O", "O", "O", "O", "O", "O", "O", "O", "O", "O", "Nb", "Nb", "Nb", "Nb", "Nb", "Nb", "O", "O", "O", "O", "O", "O", "O", "O", "O", "O", "O", "O", "Nb", "Nb", "Nb", "Nb", "Nb", "Nb", "O", "O", "O", "O", "O", "O", "O", "O", "O", "O", "O", "O", "O", "O", "O", "O", "O", "O", "Nb", "Nb", "Nb", "Nb", "Nb", "Nb", "O", "O", "O", "O", "O", "O", "Ni", "Ni", "Ni", "Ni", "Ni", "Ni", "Ni", "Ni", "Ni", "Ni", "Ni", "Ni", "Ni", "Ni", "Ni", "Ni", "Ni", "Ni", "Ni", "Ni", "Ni", "Ni", "Ni", "Ni", "Ni", "Ni", "Ni", "Ni", "Ni", "Ni", "Ni", "Ni", "Ni", "Ni", "Ni", "Ni", "Ni", "Ni", "Ni", "Ni", "Ni", "Ni", "Ni", "Ni", "Ni", "Ni", "Ni", "Ni", "Ni", "Ni", "Ni", "Ni", "Ni", "Ni", "Ni", "Ni", "Ni", "Ni", "Ni", "Ni", "Ni", "Ni", "Ni", "Ni"], "positions_angstrom": [[4.707, 3.456, 5.5], [4.707, 9.005, 5.5], [4.707, 14.554, 5.5], [0.163, 0.683, 5.501], [0.163, 6.231, 5.501], [0.163, 11.78, 5.501], [1.08, 4.612, 6.29], [1.08, 10.16, 6.29], [1.08, 15.709, 6.29], [3.786, 1.837, 6.291], [3.786, 7.386, 6.291], [3.786, 12.934, 6.291], [2.322, 3.198, 6.31], [2.322, 8.746, 6.31], [2.322, 14.295, 6.31], [2.548, 0.423, 6.31], [2.548, 5.971, 6.31], [2.548, 11.52, 6.31], [4.365, 1.952, 8.089], [4.365, 7.501, 8.089], [4.365, 13.049, 8.089], [0.503, 4.726, 8.088], [0.503, 10.275, 8.088], [0.503, 15.823, 8.088], [2.157, 1.088, 9.42], [2.157, 6.636, 9.42], [2.157, 12.185, 9.42], [2.711, 3.862, 9.42], [2.711, 9.411, 9.42], [2.711, 14.96, 9.42], [3.686, 2.398, 9.815], [3.686, 7.946, 9.815], [3.686, 13.495, 9.815], [1.182, 5.172, 9.814], [1.182, 10.72, 9.814], [1.182, 16.269, 9.814], [4.518, 0.518, 10.628], [4.518, 6.066, 10.628], [4.518, 11.615, 10.628], [0.35, 3.292, 10.628], [0.35, 8.84, 10.628], [0.35, 14.389, 10.628], [2.775, 2.229, 11.746], [2.779, 7.778, 11.75], [2.781, 13.324, 11.735], [2.09, 5.005, 11.747], [2.086, 10.549, 11.743], [2.086, 16.105, 11.738], [3.628, 0.336, 12.508], [3.629, 5.887, 12.515], [3.633, 11.425, 12.5], [1.238, 3.115, 12.52], [1.242, 8.661, 12.527], [1.231, 14.2, 12.488], [4.596, 4.432, 12.95], [4.59, 9.972, 12.956], [4.585, 15.525, 12.94], [0.271, 1.66, 12.952], [0.276, 7.206, 12.953], [0.279, 12.746, 12.945], [1.931, 3.539, 14.318], [1.913, 9.098, 14.329], [1.921, 14.664, 14.263], [2.937, 0.768, 14.309], [2.94, 6.314, 14.307], [2.933, 11.877, 14.27], [0.241, 5.312, 15.856], [0.22, 10.896, 15.942], [0.28, 16.466, 15.915], [4.659, 2.538, 15.921], [4.614, 8.114, 15.91], [4.555, 13.708, 15.857], [1.265, 3.714, 16.053], [1.261, 9.291, 16.07], [1.268, 14.809, 15.992], [3.606, 0.922, 16.035], [3.608, 6.509, 16.038], [3.576, 12.076, 16.006], [2.245, 2.11, 16.919], [2.185, 7.619, 16.862], [2.079, 13.153, 16.772], [2.668, 4.888, 16.983], [2.668, 10.46, 16.856], [2.723, 15.893, 16.804], [3.95, 13.261, 18.732], [2.706, 27.764, 18.645], [3.934, 17.407, 18.839], [2.716, 15.39, 18.634], [6.377, 13.25, 18.587], [5.123, 27.824, 18.72], [3.875, 21.587, 18.568], [2.677, 19.419, 18.68], [6.297, 17.426, 18.762], [5.13, 15.336, 18.774], [3.934, 25.755, 18.779], [2.636, 23.75, 18.661], [6.32, 21.596, 18.616], [5.087, 19.502, 18.743], [6.293, 25.756, 18.831], [5.074, 23.684, 18.732], [5.138, 13.912, 20.712], [3.888, 28.498, 20.702], [5.115, 18.099, 20.769], [3.897, 15.991, 20.758], [7.551, 13.944, 20.682], [6.346, 28.502, 20.686], [5.096, 22.216, 20.63], [3.867, 20.176, 20.687], [7.542, 18.097, 20.763], [6.341, 16.011, 20.724], [5.108, 26.423, 20.762], [3.88, 24.317, 20.724], [7.539, 22.262, 20.681], [6.325, 20.182, 20.705], [7.548, 26.42, 20.762], [6.313, 24.315, 20.758], [6.328, 14.607, 22.725], [5.112, 12.527, 22.725], [6.328, 18.769, 22.725], [5.112, 16.688, 22.725], [3.894, 14.607, 22.725], [2.677, 12.527, 22.725], [6.328, 22.93, 22.725], [5.112, 20.85, 22.725], [3.894, 18.769, 22.725], [2.677, 16.688, 22.725], [6.328, 27.092, 22.725], [5.112, 25.011, 22.725], [3.894, 22.93, 22.725], [2.677, 20.85, 22.725], [3.894, 27.092, 22.725], [2.677, 25.011, 22.725], [3.894, 13.22, 24.726], [2.677, 27.786, 24.726], [3.894, 17.382, 24.726], [2.677, 15.301, 24.726], [6.328, 13.22, 24.726], [5.112, 27.786, 24.726], [3.894, 21.543, 24.726], [2.677, 19.462, 24.726], [6.328, 17.382, 24.726], [5.112, 15.301, 24.726], [3.894, 25.705, 24.726], [2.677, 23.624, 24.726], [6.328, 21.543, 24.726], [5.112, 19.462, 24.726], [6.328, 25.705, 24.726], [5.112, 23.624, 24.726]]}, "structure_relaxed_by_DFT": {"cell_angstrom": [[4.868, 0.0, 0.0], [0.0, 16.646, 0.0], [0.0, 0.0, 30.226]], "elements": ["O", "O", "O", "O", "O", "O", "Nb", "Nb", "Nb", "Nb", "Nb", "Nb", "O", "O", "O", "O", "O", "O", "O", "O", "O", "O", "O", "O", "O", "O", "O", "O", "O", "O", "Nb", "Nb", "Nb", "Nb", "Nb", "Nb", "O", "O", "O", "O", "O", "O", "O", "O", "O", "O", "O", "O", "Nb", "Nb", "Nb", "Nb", "Nb", "Nb", "O", "O", "O", "O", "O", "O", "O", "O", "O", "O", "O", "O", "O", "O", "O", "O", "O", "O", "Nb", "Nb", "Nb", "Nb", "Nb", "Nb", "O", "O", "O", "O", "O", "O", "Ni", "Ni", "Ni", "Ni", "Ni", "Ni", "Ni", "Ni", "Ni", "Ni", "Ni", "Ni", "Ni", "Ni", "Ni", "Ni", "Ni", "Ni", "Ni", "Ni", "Ni", "Ni", "Ni", "Ni", "Ni", "Ni", "Ni", "Ni", "Ni", "Ni", "Ni", "Ni", "Ni", "Ni", "Ni", "Ni", "Ni", "Ni", "Ni", "Ni", "Ni", "Ni", "Ni", "Ni", "Ni", "Ni", "Ni", "Ni", "Ni", "Ni", "Ni", "Ni", "Ni", "Ni", "Ni", "Ni", "Ni", "Ni", "Ni", "Ni", "Ni", "Ni", "Ni", "Ni"], "positions_angstrom": [[4.707, 3.456, 5.5], [4.707, 9.005, 5.5], [4.707, 14.554, 5.5], [0.163, 0.683, 5.501], [0.163, 6.231, 5.501], [0.163, 11.78, 5.501], [1.08, 4.612, 6.29], [1.08, 10.16, 6.29], [1.08, 15.709, 6.29], [3.786, 1.837, 6.291], [3.786, 7.386, 6.291], [3.786, 12.934, 6.291], [2.322, 3.198, 6.31], [2.322, 8.746, 6.31], [2.322, 14.295, 6.31], [2.548, 0.423, 6.31], [2.548, 5.971, 6.31], [2.548, 11.52, 6.31], [4.365, 1.952, 8.089], [4.365, 7.501, 8.089], [4.365, 13.049, 8.089], [0.503, 4.726, 8.088], [0.503, 10.275, 8.088], [0.503, 15.823, 8.088], [2.157, 1.088, 9.42], [2.157, 6.636, 9.42], [2.157, 12.185, 9.42], [2.711, 3.862, 9.42], [2.711, 9.411, 9.42], [2.711, 14.96, 9.42], [3.686, 2.398, 9.815], [3.686, 7.946, 9.815], [3.686, 13.495, 9.815], [1.182, 5.172, 9.814], [1.182, 10.72, 9.814], [1.182, 16.269, 9.814], [4.518, 0.518, 10.628], [4.518, 6.066, 10.628], [4.518, 11.615, 10.628], [0.35, 3.292, 10.628], [0.35, 8.84, 10.628], [0.35, 14.389, 10.628], [2.776, 2.228, 11.723], [2.776, 7.78, 11.726], [2.778, 13.324, 11.709], [2.091, 5.001, 11.717], [2.086, 10.546, 11.723], [2.089, 16.104, 11.717], [3.608, 0.363, 12.555], [3.617, 5.911, 12.527], [3.62, 11.45, 12.522], [1.251, 3.136, 12.535], [1.26, 8.686, 12.569], [1.244, 14.227, 12.509], [4.611, 4.454, 12.938], [4.604, 9.995, 12.951], [4.604, 15.549, 12.937], [0.257, 1.681, 12.946], [0.256, 7.228, 12.949], [0.26, 12.769, 12.934], [1.984, 3.538, 14.271], [1.929, 9.084, 14.316], [1.966, 14.648, 14.231], [2.912, 0.754, 14.3], [2.881, 6.313, 14.256], [2.894, 11.868, 14.244], [0.204, 5.317, 15.773], [0.206, 10.937, 15.99], [0.275, 16.485, 15.854], [4.679, 2.555, 15.893], [4.612, 8.132, 15.881], [4.556, 13.724, 15.806], [1.259, 3.799, 16.001], [1.249, 9.377, 16.089], [1.262, 14.893, 15.965], [3.601, 0.997, 16.065], [3.579, 6.588, 15.995], [3.541, 12.166, 15.998], [2.223, 2.135, 16.874], [2.161, 7.6, 16.806], [2.044, 13.162, 16.728], [2.659, 4.894, 16.916], [2.693, 10.459, 16.802], [2.738, 15.88, 16.735], [3.958, 13.273, 18.745], [2.708, 27.783, 18.628], [3.954, 17.426, 18.809], [2.719, 15.416, 18.609], [6.39, 13.274, 18.579], [5.122, 27.84, 18.668], [3.88, 21.598, 18.551], [2.674, 19.448, 18.674], [6.327, 17.443, 18.72], [5.134, 15.348, 18.771], [3.924, 25.764, 18.753], [2.64, 23.766, 18.651], [6.33, 21.606, 18.617], [5.094, 19.517, 18.733], [6.285, 25.773, 18.817], [5.086, 23.681, 18.726], [5.158, 13.936, 20.697], [3.904, 28.515, 20.68], [5.141, 18.115, 20.748], [3.913, 16.016, 20.741], [7.57, 13.957, 20.677], [6.353, 28.512, 20.668], [5.112, 22.247, 20.621], [3.895, 20.189, 20.68], [7.566, 18.104, 20.741], [6.355, 16.028, 20.701], [5.115, 26.438, 20.744], [3.893, 24.336, 20.709], [7.551, 22.271, 20.67], [6.338, 20.192, 20.697], [7.556, 26.429, 20.741], [6.33, 24.336, 20.745], [6.342, 14.625, 22.724], [5.125, 12.544, 22.724], [6.342, 18.786, 22.724], [5.125, 16.706, 22.724], [3.908, 14.625, 22.724], [2.691, 12.544, 22.724], [6.342, 22.948, 22.724], [5.125, 20.867, 22.724], [3.908, 18.786, 22.724], [2.691, 16.706, 22.724], [6.342, 27.109, 22.724], [5.125, 25.028, 22.724], [3.908, 22.948, 22.724], [2.691, 20.867, 22.724], [3.908, 27.109, 22.724], [2.691, 25.028, 22.724], [3.908, 13.238, 24.725], [2.691, 27.803, 24.725], [3.908, 17.399, 24.725], [2.691, 15.318, 24.725], [6.342, 13.238, 24.725], [5.125, 27.803, 24.725], [3.908, 21.561, 24.725], [2.691, 19.48, 24.725], [6.342, 17.399, 24.725], [5.125, 15.318, 24.725], [3.908, 25.722, 24.725], [2.691, 23.641, 24.725], [6.342, 21.561, 24.725], [5.125, 19.48, 24.725], [6.342, 25.722, 24.725], [5.125, 23.641, 24.725]]}, "run_times": ["search of a film's placings with PET-MAD (148 atoms): 156 s on 16 vCPUs (AMD EPYC).", "r²SCAN+rVV10 relaxation of a slab (148 atoms): 832 s on 60 vCPUs (Intel Xeon).", "r²SCAN+rVV10 relaxation of a slab, 4 runs (64 to 84 atoms): 57 to 609 s each on 16 vCPUs (AMD EPYC, Intel Xeon).", "r²SCAN+rVV10 levels of a slab (148 atoms): 278 s on 60 vCPUs (Intel Xeon)."]}